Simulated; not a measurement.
{"formula": "HfZrPt4Zn2", "space_group": "P4/mmm", "property": "electric field gradients and quadrupole couplings", "method": {"name": "r²SCAN", "program": "dft", "known_error": "These runs use's own PAW data, which differ from the ground state's."}, "notes": ["The gradients are for atoms at rest. Vzz is the tensor's principal value of largest size. A coupling is the size of eQVzz/h, for the isotope's tabulated quadrupole moment Q (Stone, IAEA, INDC(NDS)-0833, 2021). A site's number counts its element's sites in the structure's order.", "Spin–orbit coupling is left out, which can move the gradients at and beside Hf and Pt. In our tests it moved some heavy elements' by next to nothing, and Bi's in Bi₂Se₃ by over half.", "We haven't compared a gradient at Pt with measurement, so the known error doesn't cover it."], "caution": "Some of these results are doubtful; see the notes after them.", "structure": {"cell": {"a": 4.065, "c": 7.755}, "sites": [["Hf", "1a", 0, 0, 0], ["Zr", "1d", 0.5, 0.5, 0.5], ["Pt", "4i", 0, 0.5, 0.2471], ["Zn", "1b", 0, 0, 0.5], ["Zn", "1c", 0.5, 0.5, 0]], "relaxed_in": "r²SCAN", "starting_structure": "a calculated one from the Open Quantum Materials Database"}, "values": {"sites": {"Hf": {"Vzz_1e21_V_per_m2": -4.26, "asymmetry": 0.0, "isotope": "177Hf", "quadrupole_coupling_size_MHz": 347, "highest_NQR_line_MHz": 74.3}, "Zr": {"Vzz_1e21_V_per_m2": -1.86, "asymmetry": 0.0, "isotope": "91Zr", "quadrupole_coupling_size_MHz": 7.9, "highest_NQR_line_MHz": 2.37}, "Pt": {"Vzz_1e21_V_per_m2": -8.83, "asymmetry": 0.17, "Vzz_axis": "along c"}, "Zn1": {"Vzz_1e21_V_per_m2": 0.47, "asymmetry": 0.0, "isotope": "67Zn", "quadrupole_coupling_size_MHz": 1.4, "highest_NQR_line_MHz": 0.419}, "Zn2": {"Vzz_1e21_V_per_m2": 0.62, "asymmetry": 0.0, "isotope": "67Zn", "quadrupole_coupling_size_MHz": 1.83, "highest_NQR_line_MHz": 0.549}}}, "ground_state": {"method": "r²SCAN", "program": "dft", "energy_above_hull_meV_per_atom": 25, "magnetic_order": "none"}, "notes_on_the_results": {"notes": ["By Löwdin's projections in the DFT code, Pt's d orbitals hold 9.00 electrons, and dxy + dx²−y² − (dxz + dyz)/2 − dz² is −0.06, with z along the axis of Vzz. These counts move charge from anions to cations, so they compare only between sites with like neighbours, and to about 0.03 electron. A positive imbalance makes Vzz more positive, but uneven p orbitals, which aren't counted, often outweigh it.", "The gradient at Pt is what is left of large parts that cancel.", "At Hf, Zr, Zn1 and Zn2, a coarser mesh of k-points may change the gradient by up to a quarter, or by 0.04 × 10²¹ V/m² where it is small.", "The remaining notes are on the crystal's structure and ground state.", "The crystal's relaxation moved far from the starting structure."]}, "run_times": {"this_property": ["r²SCAN single point with electric field gradients (8 atoms, 3,150 k-points): 61 s on 4 vCPUs (Intel Xeon).", "r²SCAN single point with electric field gradients on a coarser k-mesh as a check (8 atoms, 1,440 k-points): 46 s on 4 vCPUs (Intel Xeon).", "r²SCAN single point (8 atoms, 720 k-points): 27 s on 4 vCPUs (AMD EPYC).", "Together these used 8.9 vCPU-minutes."]}}